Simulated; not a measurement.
{"title": "Pd dissolved in HfB₂", "series": ["Guests in HfB₂, between the sites", "Guests in HfB₂, on the B site", "Guests in HfB₂, on the Hf site", "Pd in conducting borides, oxides and phosphides, between the sites", "Pd in conducting borides, oxides and phosphides, on a metal's site", "Pd in conducting borides, oxides and phosphides, on a non-metal's site"], "method": "Plane-wave PAW DFT in our DFT code, in a neutral periodic cell of the ideal crystal, of fixed size, at 0 K, with no zero-point energy or spin–orbit coupling. The learned potential PET-OMat-S 1.0 proposed starting structures, and gives none of the values. r²SCAN relaxed them with quicker settings: a 2×2×2 k-mesh, a smearing of 0.2 eV, coarser grids, larger cores for a host's late metals, and plane waves that fade out around 390 eV. r²SCAN's energies are single points at those structures, on a 5×5×5 mesh (interpolated from a coarser one) with that cutoff at 390 eV and a search for lower electronic and magnetic states, and are extrapolated from a smearing of 0.1 eV to none. PBEsol, RPBE and optB86b-vdW gave single points on the coarse mesh, with spin only where r²SCAN has moments and with those structures stretched to each one's own lattice, and take r²SCAN's correction for the mesh.", "definitions": "A solution energy is that of putting one guest atom in the crystal, and is positive where that costs energy. The guest comes from face-centred cubic Pd. A removed host atom goes to a reservoir at either of two limits. Each is where the host meets that pure element (hexagonal close-packed Hf; α-rhombohedral B) or, if that comes first, where the other element's vacancies cost nothing. Each method has its own limits, which are named as in r²SCAN. These are outer bounds, which ignore antisites, the host's other compounds and any that the guest would form. A relaxation volume is by how much the defect would swell the crystal at a fixed shape (which the bulk modulus also assumes), from the cell's pressure. The strain energy is roughly what that swelling would take off the solution energy, and hasn't been taken off. A route's highest saddle includes the making of any vacancy, and so is its activation energy in equilibrium, along its easiest direction. Routes and sites that aren't listed aren't compared, and may be lower.", "known_errors": "These solution energies haven't been checked against measurements. Interstitials' barriers in compounds haven't been checked against measurements. In compounds, activation energies were on average 51% off the measured ones, and 9 of 10 were too high. That misses our mark for the values. In tests, a final mesh 1.6 times as dense moved 9 solution energies by 0.03 eV on average (0.9% of their size, and 0.06 eV at most). Cells of twice the size moved 15 solution energies by 0.05 eV on average (1.4% of their size, and 0.19 eV at most). VASP in our DFT code's place moved 9 solution energies by 0.01 eV on average (0.3% of their size, and 0.03 eV at most).", "doubts": ["Some of these results are doubtful; see the notes after them."], "host": {"name": "HfB₂", "structure": "AlB₂ type", "space_group": "P6/mmm (191)", "r²SCAN lattice constants, Å": [3.137, 3.137, 3.479], "r²SCAN bulk modulus, GPa": 258, "supercell": "192 sites, at least 12.55 Å from their images", "formation energy, eV per atom": {"r²SCAN": -1.07, "PBEsol": -1.08, "RPBE": -0.98, "optB86b-vdW": -1.04}, "r²SCAN mean Bader charges, e": {"Hf": 1.7, "B": -0.85}, "r²SCAN chemical potentials, in eV from the pure elements'": {"Hf-rich": {"Hf": 0.0, "B": -1.6}, "B-rich": {"Hf": -3.21, "B": 0.0}}}, "sites": {"on the Hf site": {"solution energy, eV": {"against pure Hf": {"r²SCAN": 5.12, "PBEsol": 5.1, "RPBE": 4.73, "optB86b-vdW": 4.99}, "Hf-rich": {"r²SCAN": 5.12, "PBEsol": 5.1, "RPBE": 4.73, "optB86b-vdW": 4.99}, "B-rich": {"r²SCAN": 1.91, "PBEsol": 1.86, "RPBE": 1.79, "optB86b-vdW": 1.87}}, "agreement": "r²SCAN, PBEsol, RPBE and optB86b-vdW put its value against pure Hf from 4.73 to 5.12 eV, a spread of 8% of r²SCAN's value.", "in r²SCAN": {"guest's nearest atoms' distances, Å": {"B": [2.29, 2.29, 2.29, 2.3, 2.3, 2.3, 2.82, 2.82, 2.83, 2.83, 2.83, 2.83]}, "guest's Bader charge, e": -0.04, "guest's Bader volume, Å³": 14.2, "guest's moment, μB": 0.0, "relaxation volume, Å³": 1.2, "those distances in the perfect crystal, Å": {"B": [2.51, 2.51, 2.51, 2.51, 2.51, 2.51, 2.51, 2.51, 2.51, 2.51, 2.51, 2.51], "Hf": [3.14, 3.14, 3.14, 3.14, 3.14, 3.14]}, "guest's distance from the site, Å": 0.42, "largest move of a host atom, Å": 0.07, "strain energy of the fixed cell, eV": 0.0, "atoms around the guest (x y z from it, Å)": "B 0.00 -1.83 1.38; B -1.59 -0.91 1.38; B -1.59 0.92 1.38; B 1.59 -0.91 1.38; B 0.00 1.84 1.38; B 1.59 0.92 1.38; B 0.00 -1.79 -2.18; B -1.55 -0.89 -2.18; B -1.55 0.90 -2.18; B 1.56 -0.89 -2.18; B 0.00 1.80 -2.18; B 1.56 0.90 -2.18; Hf 0.00 0.00 3.09; Hf -1.55 -2.69 -0.42; Hf -3.10 0.01 -0.42; Hf 1.56 -2.69 -0.42; Hf -1.55 2.69 -0.42; Hf 3.11 0.00 -0.42; Hf 1.56 2.69 -0.42"}}, "on the B site": {"solution energy, eV": {"against pure B": {"r²SCAN": 4.21, "PBEsol": 4.24, "RPBE": 4.06, "optB86b-vdW": 4.21}, "Hf-rich": {"r²SCAN": 2.6, "PBEsol": 2.62, "RPBE": 2.59, "optB86b-vdW": 2.64}, "B-rich": {"r²SCAN": 4.21, "PBEsol": 4.24, "RPBE": 4.06, "optB86b-vdW": 4.21}}, "agreement": "r²SCAN, PBEsol, RPBE and optB86b-vdW put its value against pure B from 4.06 to 4.24 eV, a spread of 4% of r²SCAN's value.", "in r²SCAN": {"guest's nearest atoms' distances, Å": {"B": [2.03, 2.03, 2.03], "Hf": [2.6, 2.6, 2.6, 2.6, 2.6, 2.6]}, "guest's Bader charge, e": -1.41, "guest's Bader volume, Å³": 15.6, "guest's moment, μB": 0.0, "relaxation volume, Å³": 16.2, "those distances in the perfect crystal, Å": {"B": [1.81, 1.81, 1.81]}, "guest's distance from the site, Å": 0.0, "largest move of a host atom, Å": 0.21, "strain energy of the fixed cell, eV": 0.11, "atoms around the guest (x y z from it, Å)": "B -1.75 -1.01 0.00; B 1.75 -1.01 0.00; B 0.00 2.03 0.00; Hf 1.62 0.94 1.81; Hf 1.62 0.94 -1.81; Hf -1.62 0.94 -1.81; Hf -1.62 0.94 1.81; Hf 0.00 -1.88 1.81; Hf 0.00 -1.88 -1.81; B 1.58 2.77 0.00; B 3.18 -0.02 0.00; B -3.18 -0.02 0.00; B -1.61 -2.75 0.00; B -1.58 2.77 0.00; B 1.61 -2.75 0.00; B 0.00 0.00 3.47; B 0.00 0.00 -3.47"}}, "added, as an interstitial": {"solution energy, eV": {"r²SCAN": 8.48, "PBEsol": 8.51, "RPBE": 8.08, "optB86b-vdW": 8.31}, "agreement": "r²SCAN, PBEsol, RPBE and optB86b-vdW put it from 8.08 to 8.51 eV, a spread of 5% of r²SCAN's value.", "in r²SCAN": {"form": "The guest is on a site of B, 0.07 Å from its centre. Empty or shared site: B (1.7 Å from the guest). An atom of B (2.0 Å from the guest) lies off the sites, 1.44 Å from an atom of B. An atom of B (2.0 Å from the guest) lies off the sites, 1.44 Å from an atom of B.", "guest's nearest atoms' distances, Å": {"B": [2.05, 2.05, 2.05, 2.05], "Hf": [2.63, 2.63, 2.64, 2.64, 2.64, 2.64]}, "guest's moment, μB": 0.0, "relaxation volume, Å³": 28.4, "atoms around the guest (x y z from it, Å)": "B 0.72 -1.91 0.00; B -0.72 -1.92 0.00; B 1.75 1.06 0.00; B -1.75 1.06 0.00; Hf 0.00 1.92 -1.80; Hf 0.00 1.92 1.80; Hf -1.70 -0.84 -1.84; Hf -1.70 -0.84 1.84; Hf 1.70 -0.85 -1.84; Hf 1.70 -0.85 1.84; B -3.22 0.09 0.00; B 3.22 0.09 0.00; B 1.61 2.80 0.00; B -1.61 2.80 0.00; B 1.95 -2.78 0.00; B -1.95 -2.78 0.00; B 0.00 0.07 -3.47; B 0.00 0.07 3.47", "strain energy of the fixed cell, eV": 0.34}}}, "compared": {"Hf-rich": {"lowest of these sites": {"r²SCAN": "B site", "PBEsol": "B site", "RPBE": "B site", "optB86b-vdW": "B site"}, "each route's highest saddle over the guest on its lowest site, eV": {"as an interstitial": {"r²SCAN": 9.24, "PBEsol": 9.12, "RPBE": 8.87, "optB86b-vdW": 8.96}, "by Hf vacancies": {"r²SCAN": 11.77, "PBEsol": 12.36, "RPBE": 10.9, "optB86b-vdW": 11.66}}, "lowest of these routes": {"r²SCAN": "as an interstitial", "PBEsol": "as an interstitial", "RPBE": "as an interstitial", "optB86b-vdW": "as an interstitial"}}, "B-rich": {"lowest of these sites": {"r²SCAN": "Hf site", "PBEsol": "Hf site", "RPBE": "Hf site", "optB86b-vdW": "Hf site"}, "each route's highest saddle over the guest on its lowest site, eV": {"as an interstitial": {"r²SCAN": 9.93, "PBEsol": 9.88, "RPBE": 9.67, "optB86b-vdW": 9.74}, "by Hf vacancies": {"r²SCAN": 6.05, "PBEsol": 6.65, "RPBE": 5.83, "optB86b-vdW": 6.19}}, "lowest of these routes": {"r²SCAN": "by Hf vacancies", "PBEsol": "by Hf vacancies", "RPBE": "by Hf vacancies", "optB86b-vdW": "by Hf vacancies"}}}, "notes_on_the_results": {"doubts": ["In r²SCAN the guest and a vacancy on the Hf sites still repel by 0.37 eV when 5.43 Å apart. If that comes from the cell's size, that site's solution, binding and activation energies are off by up to as much.", "The route as an interstitial has doubts, which its own record lists.", "The route by Hf vacancies has doubts, which its own record lists."]}, "run_times": ["r²SCAN relaxation of the perfect supercell, in our DFT code (192 atoms): 156 s on 16 vCPUs (AMD EPYC).", "r²SCAN single points at the full cutoff, on the fine mesh with a search for lower electronic states, and on the coarse mesh, in our DFT code (192 atoms): 618 s on 32 vCPUs (AMD EPYC).", "single points in PBEsol, RPBE, optB86b-vdW, in our DFT code (192 atoms): 311 s on 8 vCPUs (AMD EPYC).", "relaxations of a reference crystal or molecule in each functional, in our DFT code, 8 runs (1 to 36 atoms): 7 to 49 s each on 8 vCPUs (AMD EPYC, Intel Xeon).", "a search for single sites' forms with the learned potential PET-OMat-S 1.0, which only proposes structures, 2 runs (192 atoms): 145 to 166 s each on 4 vCPUs (AMD EPYC).", "r²SCAN relaxations of one site, in our DFT code, 2 runs (192 atoms): 222 to 336 s each on 8 vCPUs (AMD EPYC 9755).", "r²SCAN single points at the full cutoff, on the fine mesh with a search for lower electronic states, and on the coarse mesh, in our DFT code, 6 runs (192 to 193 atoms): 41 to 65 s each on one H100.", "single points in PBEsol, RPBE, optB86b-vdW, in our DFT code, 3 runs (192 to 193 atoms): 12 to 34 s each on one H100.", "a search for forms and paths with the learned potential PET-OMat-S 1.0, which only proposes structures (193 atoms): 4,541 s on 8 vCPUs (AMD EPYC).", "a stretch of the search for the lowest path, which is many r²SCAN relaxations and elastic bands, in our DFT code, 2 runs (193 atoms): 883 to 2,300 s each on one H100.", "a search for forms and paths with the learned potential PET-MAD-S 1.6, which only proposes structures (193 atoms): 19,836 s on 8 vCPUs (AMD EPYC)."]}